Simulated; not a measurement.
{"subject": "Diffusion of one Bi adatom on monolayer 1T-HfSe₂", "series": ["Adatoms on monolayer 1T-HfSe₂, in which the adatom changes", "Bi adatoms on free-standing monolayers, in which the monolayer changes"], "substrate": "The cell has Hf₁₆Se₃₂ and one adatom, in 15.02 × 15.02 Å at 60°, and is 18.6 Å high. The sheet is free-standing, with no atom held, and its unstrained r²SCAN+rVV10 lattice constant is 3.755 Å. The clean slab was relaxed in each semilocal method, also from one random shake, which found nothing lower by over 0.02 eV.", "method": {"r²SCAN+rVV10": "Plane-wave PAW in the DFT code, with a cutoff of 450 eV (the middle of a smooth one), 2 × 2 k-points centred on Γ, Gaussian smearing of 0.01 eV extrapolated to zero, and a dipole correction. Spin is collinear, with a free moment. Each site and saddle is converged to 0.03 eV/Å on DFT's own forces, and each saddle's DFT curvature along its path is negative or nearly zero, unless a doubt says otherwise. Forces had an SCF tolerance of 1e-6 eV an atom, which is looser than the default. Each energy had the default, and the program's search for lower electronic states.", "rev-vdW-DF2": "Converged in the same way at its own lattice constant (-0.1%), with a cutoff of 420 eV. r²SCAN+rVV10's points didn't give its barriers, so it had a search of its own, from those paths.", "PBEsol": "Converged in the same way at its own lattice constant (-1.2%), with a cutoff of 420 eV. r²SCAN+rVV10's points didn't give its barriers, so it had a search of its own, from those paths.", "HSE06+D3(BJ)": "Single points on r²SCAN+rVV10's structures, at 420 eV, with the search for lower electronic states. D3 has its published weights, under which its coefficients can jump along a path, so the barriers are HSE06's without it. Only each route's highest saddle was repeated.", "search": "The learned potential PET-MAD-S v1.6.0 and then PET-OMat-S v1.0.0, corrected to this case's 65 r²SCAN+rVV10 points, proposed the structures. From 8 unlike places it found 3 sites and traced 4 paths between sites. Exchange with the surface's atoms isn't covered. Every energy here is DFT's, but which sites a saddle joins, and the stability of each point in other directions, rest on that corrected potential.", "left_out": "The energies have no zero-point or thermal part, and no spin–orbit coupling. The cell is neutral, and the surface has no defects but those named."}, "known_errors": ["Against 87 measured barriers on flat faces, mostly of metals, r²SCAN+rVV10's median error is 26% (0.08 eV), more often too high than too low, which misses our mark of 20%. Between cases that share an adatom or a substrate and differ by over 0.1 eV, it has the right order in 169 of 186 pairs, with a mean error of 47% of the mean difference. The measurements have errors too, and those of different laboratories sometimes differ severalfold. Only 9 of them aren't on metals (Ge(001), Si(001), TiO2(110), graphene), and there the median error is 31% (0.09 eV), or 26% in PBEsol.", "Against 26 measured adsorption energies of metal atoms, nearly all on metals, r²SCAN+rVV10's median error is 26% (0.53 eV; always guessing the measured median gives 15%), and it binds too strongly in 21. That misses our mark of 10%.", "A harder search from other starts, begun on another potential, was made for 10 random cases of this sort. It changed 1 of 8 barriers by over 0.03 eV (+0.03 eV), and 1 more had a value in only one of the searches. Rearranged structures are only met by chance, and it met one over 0.1 eV below the usual search's lowest in none of those cases. In one its lowest site was 0.4 eV (15%) higher.", "In 5 random cases on sheets, a wider cell changed barriers by a mean of 0.01 eV (2% of their mean size) and at most 0.02 eV, and adsorption energies by a mean of 0.03 eV (1% of their mean size) and at most 0.08 eV. In 1 case the larger cell gave no barrier."], "meanings": "An adsorption energy is from the clean slab and the free atom, and is negative where the atom binds. A barrier for hopping is the highest saddle on the lowest route that was found from the adatom's lowest site to a copy of it, less that site's energy. A structure counts as rearranged, and not as a site, if an atom of the slab has left its place, or if the adatom lies over 2 Å below where it would touch the slab from above (by covalent radii).", "doubts": ["Some of these results are doubtful; see the notes after them."], "energies_eV": {"barrier for hopping, in the easiest direction": {"r²SCAN+rVV10": 0.03, "rev-vdW-DF2": 0.146, "PBEsol": 0.396}, "adsorption energy": {"r²SCAN+rVV10": -0.303, "rev-vdW-DF2": -0.732, "PBEsol": -1.03, "HSE06+D3(BJ)": -0.48}}, "not_found": ["HSE06 has no barrier for hopping in the easiest direction, as it puts the saddle's structure 0.062 eV below the site's."], "agreement_between_methods": ["The barrier for hopping spans 0.366 eV among these 3 methods, or 192% of their mean size.", "The adsorption energy spans 0.727 eV among these 4 methods, or 114% of their mean size.", "They agree on the sign of each energy that more than one of them gives."], "rates_per_second": {"about": "At 25, 100, 250 and 400 °C, for crossing one copy of that saddle from the site that its barrier counts from, by transition-state theory with no tunnelling or recrossing. The prefactors haven't been checked against measurements, and an error of 0.1 eV in a barrier changes a rate 49-fold at 25 °C and 5.6-fold at 400 °C.", "hopping, in the easiest direction": {"prefactor": "6.2e12, 7.8e12, 1.1e13, 1.4e13 (assumed to be kT/h, so these rates may be tenfold off or more)", "note": "The barrier is under 3 kT from 25 °C in r²SCAN+rVV10, and from 400 °C in rev-vdW-DF2. The motion is then no longer by separate hops, and the rate is only a scale.", "r²SCAN+rVV10": "1.9e12, 3.1e12, 5.6e12, 8.4e12", "rev-vdW-DF2": "2.1e10, 8.3e10, 4.3e11, 1.1e12", "PBEsol": "1.3e6, 3.5e7, 1.7e9, 1.5e10", "fastest_over_slowest": "1.5e6, 8.8e4, 3.4e3, 5.5e2"}}, "routes_in_r²SCAN+rVV10": {"barrier for hopping, in the easiest direction": "Routes of this height span the whole plane. On the corrected potential one of them has 2 moves, of 2.0 and 2.1 Å, and advances by (3.8, 0.0) Å."}, "sites_and_saddles_in_r²SCAN+rVV10": {"lowest site": {"place": "0.4 Å from the site above Se", "nearest_neighbours_A": "1 Se at 2.65", "height_over_the_clean_slab's_outermost_atom_A": 2.5, "most_displaced_atom_of_the_slab": "Hf, by 0.15 Å", "adatom's_Bader_charge_e": 0.49, "adatom's_Hirshfeld_moment_muB": 1.79, "cell's_moment_muB": 1.5, "atoms_around_the_adatom_A": "Bi 0.00 0.00 0.00; Se -0.32 0.26 -2.62; Se 1.55 -2.97 -2.52; Se 3.40 0.25 -2.52; Se -2.20 -2.98 -2.51; Se 1.54 3.50 -2.50; Hf 1.64 -0.88 -4.17"}, "saddle of the hop": {"energy_over_the_lowest_site_eV": 0.03, "place": "1.0 Å from the site above a chalcogen of the lower plane", "nearest_neighbours_A": "1 Se at 3.18", "height_over_the_clean_slab's_outermost_atom_A": 2.92, "most_displaced_atom_of_the_slab": "Hf, by 0.06 Å", "adatom's_Bader_charge_e": 0.19, "adatom's_Hirshfeld_moment_muB": 2.49, "cell's_moment_muB": 3.0, "highest_filled_and_lowest_empty_level_at_the_sampled_k_points_from_the_vacuum_eV": {"r²SCAN+rVV10": [-5.09, -4.77], "HSE06+D3(BJ)": [-5.17, -4.64]}, "adatom's_rough_share_of_the_motion_along_the_path": 0.97, "atoms_around_the_adatom_A": "Bi 0.00 0.00 0.00; Se 0.04 1.15 -2.96; Se -1.83 -2.05 -2.93; Se 1.90 -2.05 -2.93; Se -3.70 1.17 -2.93; Hf -1.85 0.10 -4.54; Se 3.77 1.17 -2.93; Hf 1.92 0.10 -4.54"}, "other site 1": {"energy_over_the_lowest_site_eV": 0.017, "place": "0.5 Å from a bond's middle", "nearest_neighbours_A": "1 Se at 2.64, 1 Hf at 3.11", "height_over_the_clean_slab's_outermost_atom_A": 1.93, "most_displaced_atom_of_the_slab": "Hf, by 0.44 Å", "adatom's_Bader_charge_e": 0.34, "adatom's_Hirshfeld_moment_muB": 0.81, "cell's_moment_muB": 1.0, "highest_filled_and_lowest_empty_level_at_the_sampled_k_points_from_the_vacuum_eV": {"r²SCAN+rVV10": [-5.1, -4.63]}, "atoms_around_the_adatom_A": "Bi 0.00 0.00 0.00; Se -1.63 0.92 -1.87; Hf 0.52 -0.32 -3.05; Se 2.61 0.86 -1.83; Se 0.54 -2.72 -1.83; Se 0.52 4.02 -1.92; Se -3.24 -2.50 -1.92"}, "other site 2": {"energy_over_the_lowest_site_eV": 0.02, "place": "the site above a chalcogen of the lower plane", "nearest_neighbours_A": "1 Se at 3.70, 1 Se at 3.72, 1 Se at 3.79", "height_over_the_clean_slab's_outermost_atom_A": 3.04, "most_displaced_atom_of_the_slab": "Hf, by 0.04 Å", "adatom's_Bader_charge_e": 0.11, "adatom's_Hirshfeld_moment_muB": 2.65, "cell's_moment_muB": 3.0, "highest_filled_and_lowest_empty_level_at_the_sampled_k_points_from_the_vacuum_eV": {"r²SCAN+rVV10": [-5.36, -4.87]}, "atoms_around_the_adatom_A": "Bi 0.00 0.00 0.00; Se 0.08 2.08 -3.06; Se -1.78 -1.13 -3.06; Se 1.94 -1.14 -3.06; Hf -1.80 1.02 -4.64; Hf 1.96 1.02 -4.64; Hf 0.08 -2.23 -4.63"}}, "in_the_other_searches": {"rev-vdW-DF2": {"lowest site": {"place": "0.7 Å from the site above Hf", "nearest_neighbours_A": "2 Se at 2.73, 1 Hf at 3.12", "size_of_the_adatom's_moment_muB": 0.27}, "saddle of the easiest hop": {"place": "0.4 Å from a bond's middle", "nearest_neighbours_A": "1 Se at 2.69, 2 Se at 3.37, 1 Hf at 3.85", "size_of_the_adatom's_moment_muB": 1.27}}, "PBEsol": {"lowest site": {"place": "the site above Hf", "nearest_neighbours_A": "3 Se at 2.76, 1 Hf at 2.91", "size_of_the_adatom's_moment_muB": 0.0}, "saddle of the easiest hop": {"place": "1.1 Å from the site above a chalcogen of the lower plane", "nearest_neighbours_A": "1 Se at 2.65", "size_of_the_adatom's_moment_muB": 1.62}}}, "clean_surface": {"band_edges_on_a_Γ_centred_3x3_mesh_from_the_vacuum_eV": {"r²SCAN+rVV10": [-5.9, -4.94], "HSE06+D3(BJ)": [-6.1, -4.78]}, "the_same_at_the_k_points_of_the_adatom's_runs,_which_can_miss_the_edges": {"r²SCAN+rVV10": [-5.9, -4.95], "HSE06+D3(BJ)": [-6.1, -4.78]}}, "free_atom": {"moment_muB": {"r²SCAN+rVV10": 3.0, "rev-vdW-DF2": 3.0, "PBEsol": 3.0, "HSE06+D3(BJ)": 3.0}}, "notes_on_the_results": {"doubts": ["In r²SCAN+rVV10 the lowest site has partly filled or nearly touching levels, so the energy and moment there may depend on the cell and the k-mesh, and no polaron was sought.", "For the lowest site, the program warned in HSE06+D3(BJ) of excitonic instability.", "For the lowest site, the program warned in HSE06+D3(BJ) that the state's uneven filling of the k-points may be an artefact of exact exchange.", "In HSE06+D3(BJ) the lowest site has partly filled or nearly touching levels, so the energy and moment there may depend on the cell and the k-mesh, and no polaron was sought.", "In r²SCAN+rVV10, PBEsol and HSE06+D3(BJ) the spin differs between a site and its saddle. The barrier assumes that it changes freely, and a crossing of the two states elsewhere on the path could lie higher.", "The methods give the adatom unlike spins at its lowest site, with 1.8 μB in r²SCAN+rVV10, 0.3 μB in rev-vdW-DF2, 0.0 μB in PBEsol and 1.8 μB in HSE06+D3(BJ)."]}, "run_times": ["r²SCAN+rVV10 scan of a sheet's lattice constant in the DFT code (3 atoms): 20 s on 8 vCPUs (AMD EPYC).", "r²SCAN+rVV10 relaxation of a clean slab (48 atoms): 264 s on 16 vCPUs (AMD EPYC).", "search for sites and paths on the learned potential PET-MAD-S v1.6.0 (49 atoms): 53 s on 8 vCPUs (AMD EPYC).", "r²SCAN+rVV10 single points that steer the search in the DFT code, 10 runs (49 atoms): 17 to 45 s each on one H100.", "search for sites and paths on the learned potential PET-OMat-S v1.0.0, corrected to the DFT points so far, 12 runs (49 atoms): 75 to 379 s each on 8 vCPUs (AMD EPYC, Intel Xeon).", "r²SCAN+rVV10 points that settle a minimum, and its search for lower states, in the DFT code, 6 runs (49 atoms): 36 to 81 s each on one H100.", "r²SCAN+rVV10 points that settle a saddle, and its search for lower states, in the DFT code, 5 runs (49 atoms): 41 to 115 s each on one H100.", "r²SCAN+rVV10 single point of a clean slab, with the search for lower states, in the DFT code (48 atoms): 236 s on 16 vCPUs (AMD EPYC).", "r²SCAN+rVV10 states of a free atom in the DFT code (1 atoms): 44 s on 8 vCPUs (AMD EPYC).", "r²SCAN+rVV10 single point of a clean slab, for its band edges, in the DFT code (48 atoms): 9 s on one H200.", "r²SCAN+rVV10 single points for the adatom's vibrations in the DFT code, 2 runs (49 atoms): 27 to 30 s each on one H100.", "rev-vdW-DF2 scan of a sheet's lattice constant in the DFT code (3 atoms): 25 s on 8 vCPUs (AMD EPYC).", "rev-vdW-DF2 relaxation of a clean slab, 2 runs (48 atoms): 17 to 152 s each on 16 vCPUs (AMD EPYC).", "rev-vdW-DF2 single point of a clean slab, with the search for lower states, in the DFT code (48 atoms): 123 s on 16 vCPUs (AMD EPYC).", "rev-vdW-DF2 states of a free atom in the DFT code (1 atoms): 22 s on 8 vCPUs (AMD EPYC).", "rev-vdW-DF2 points that settle a minimum, and its search for lower states, in the DFT code, 5 runs (49 atoms): 32 to 72 s each on one H100.", "rev-vdW-DF2 points that settle a saddle, and its search for lower states, in the DFT code, 4 runs (49 atoms): 36 to 108 s each on one H100.", "rev-vdW-DF2 single points that steer the search in the DFT code (49 atoms): 14 s on one H100.", "PBEsol scan of a sheet's lattice constant in the DFT code (3 atoms): 18 s on 8 vCPUs (AMD EPYC).", "PBEsol relaxation of a clean slab, 2 runs (48 atoms): 10 to 121 s each on 16 vCPUs (AMD EPYC).", "PBEsol single point of a clean slab, with the search for lower states, in the DFT code (48 atoms): 105 s on 16 vCPUs (AMD EPYC).", "PBEsol states of a free atom in the DFT code (1 atoms): 13 s on 8 vCPUs (AMD EPYC).", "PBEsol points that settle a minimum, and its search for lower states, in the DFT code, 5 runs (49 atoms): 35 to 76 s each on one H100.", "PBEsol points that settle a saddle, and its search for lower states, in the DFT code, 2 runs (49 atoms): 35 to 66 s each on one H100.", "PBEsol single points that steer the search in the DFT code (49 atoms): 12 s on one H100.", "HSE06+D3(BJ) single point of a clean slab, with the search for lower states, in the DFT code (48 atoms): 45 s on one H200.", "HSE06+D3(BJ) states of a free atom in the DFT code (1 atoms): 27 s on 8 vCPUs (AMD EPYC).", "HSE06+D3(BJ) single point of a clean slab, for its band edges, in the DFT code (48 atoms): 15 s on one H200.", "HSE06+D3(BJ) single points, with the search for lower states, in the DFT code (49 atoms): 93 s on one H100."]}